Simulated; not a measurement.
{"formula": "MnPS3", "space_group": "C2/m", "property": "relaxed structure and ground state", "method": {"name": "vdW-DF3-opt2", "program": "VASP 6.6.1", "in_general": "The crystal is relaxed with density functional theory in VASP, a plane-wave PAW code, using vdW-DF3-opt2, a nonlocal van der Waals functional, with spin. DFT starts from a learned potential's guess (PET-MAD or PET-OMat) where that lies near the starting structure, and from the starting structure too where the guess goes far. A few collinear magnetic orders are tried wherever a moment survives, and the relaxation keeps the starting symmetry unless such an order lowers it. All this is at 0 K, for perfectly ordered crystals, without zero-point energy, spin–orbit coupling or a Hubbard U. VASP gives the energies, forces and stresses, and our own optimiser moves the atoms and the cell, with the stress corrected for the finite cutoff.", "caveats": ["This functional's exchange is a GGA's, which makes a magnetic insulator's gap far too narrow, or closes it. In our test rev-vdW-DF2 gave NiCl₂ 1.0 eV, where HSE06 gave 4.2."]}, "notes": ["This functional's exchange is a GGA's, which makes a magnetic insulator's gap far too narrow, or closes it. In our test rev-vdW-DF2 gave NiCl₂ 1.0 eV, where HSE06 gave 4.2."], "values": {"volume_Å3_per_atom": 19.88, "density_g_per_cm3": 3.04, "formation_energy_eV_per_atom": -0.421, "band_gap_eV": 0.95, "least_direct_gap_eV": 1.07, "magnetic_order": "antiferromagnetic", "net_spin_moment_μB_per_formula_unit": 0.0, "largest_atomic_spin_moment_μB": 4.11}, "structure": {"cell": {"a": 5.994, "b": 10.396, "c": 6.679, "beta": 107.22}, "sites": [["Mn", "4g", 0, 0.1678, 0], ["P", "4i", 0.4426, 0, 0.8268], ["S", "4i", 0.2515, 0, 0.2506], ["S", "8j", 0.2487, 0.3348, 0.2528]], "relaxed_in": "vdW-DF3-opt2", "starting_structure": "a calculated one from the Materials Project", "before_relaxation": {"space_group": "C2/m", "cell": {"a": 6.076, "b": 10.515, "c": 7.053, "beta": 106.48}, "sites": [["Mn", "4g", 0, 0.1668, 0], ["P", "4i", 0.4462, 0, 0.8378], ["S", "4i", 0.2564, 0, 0.2391], ["S", "8j", 0.2405, 0.3387, 0.2391]]}}, "notes_on_the_results": {"notes": ["Relaxed MnPS₃: space group C2/m, 10 atoms in the primitive cell, 19.88 Å³ per atom, 3.04 g/cm³", "Neighbours: Mn has 6 S at 2.57 Å [MnS₆ octahedron, angles 85 to 96°]. P has 3 S at 2.05 Å and 1 P at 2.21 Å. S1 has 1 P at 2.05 Å and 2 Mn at 2.57 Å. S2 has 1 P at 2.05 Å and 2 Mn at 2.57 Å. The shortest Mn–Mn distance is 3.45 Å.", "The strongest bonds, judged by their lengths, form layers, and the shortest contact between those is P–S at 3.68 Å.", "Formation energy: −0.421 eV per atom, from antiferromagnetic fcc Mn (space group Fm-3m, not its usual form), black P (space group Cmce; measured enthalpies usually start from red P or else from white P, which lies higher) and orthorhombic S₈ (space group Fddd).", "Magnetism: antiferromagnetic, with no net moment. Spins are opposed in all of the Mn–Mn pairs at 3.45 Å and in all at 3.49 Å. The spins form alternating (010) layers, 1.7 to 3.5 Å apart. The moments within atomic spheres, whose radii are about 0.4 of each atom's shortest bond and so grow with it, are Mn ±4.11 μB.", "This is the lowest state found from 12 collinear starts. On the structure relaxed from parallel spins, rougher runs with fewer k-points give the states these energies in meV per Mn, by the share of Mn–Mn pairs that are opposed: this order (all at 3.47 Å, all at 3.49 Å and half at 6.69 Å), −107; half at 3.47 Å, none at 3.49 Å and 1/4 at 6.69 Å, −67; half at 3.47 Å, none at 3.49 Å and 3/4 at 6.69 Å, −67; none at 3.47 Å, all at 3.49 Å and none at 6.69 Å, −64; parallel, 0. With each relaxed and with the full k-points, this state lies 109 meV per Mn below parallel spins. The list leaves out further states, from −64 up. In the list, the state at 0 is a metal.", "Band gap (vdW-DF3-opt2): 0.95 eV, indirect, from the zone-boundary point k = (0, 1, 0) to a point near k = (0.64, 0, −0.38). The least direct gap is 1.07 eV, at a point near k = (0.14, 1, −0.11). Here k is in the reciprocal axes of the conventional cell."]}, "run_times": {"this_calculation": ["VASP, vdW-DF3-opt2 single point, 8 runs (10 atoms, spin-polarised, light settings): from 53 s (3×3×3 k-mesh) to 3.0 min (180 k-points) on 16 vCPUs, summing to 20 min.", "VASP, vdW-DF3-opt2 single point, 10 runs (20 atoms, spin-polarised, light settings): from 2.7 min to 5.0 min (both of those: 72 k-points) on 32 vCPUs, summing to 35 min.", "The learned potential PET-OMat, finite-difference Hessian to precondition DFT's relaxation, 5 runs (10 atoms): 11 to 13 s each on 4 vCPUs (AMD EPYC), summing to 60 s.", "VASP, vdW-DF3-opt2 relaxation, 5 runs (10 atoms, spin-polarised): from 4.1 min (100 k-points, 3 steps) to 20 min (100 k-points, 10 steps) on 16 vCPUs, summing to 46 min.", "VASP, vdW-DF3-opt2 single point with band energies (10 atoms, 100 k-points, bands at 167 k-points, spin-polarised): 5.2 min on 16 vCPUs (AMD EPYC).", "Together these used 38 vCPU-hours."]}}